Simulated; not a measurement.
{"formula": "Li4Be3(PO4)3Cl", "space_group": "P-43n", "property": "Pockels effect", "method": {"name": "r²SCAN perturbation theory for χ⁽²⁾, the Raman tensors, the Born charges and the vibrations at Γ, in a clamped cell at 0 K and at low optical frequency", "program": "The DFT code, with our own scripts for combining those by Veithen, Gonze and Ghosez's formula", "known_error": "In our tests on ten bulk crystals with gaps over 1.5 eV in r²SCAN, a main entry was typically 16% from the measured one and 0.6 to 1.3 times it, but three or four times off against films of AlN and GaN, and other entries were rougher."}, "notes": ["r is in Voigt's notation, with x, y and z along a, b and c. Symmetry gives the entries that aren't listed, and all change sign in the inverted crystal.", "Each largest value is over all polarisations of the light and directions of the field. The field's sense, which isn't given, is the one that makes r positive, and its parts' signs follow that.", "A field E changes the refractive index n by −n³rE/2.", "A direction in square brackets is a lattice vector's.", "The remaining notes are on the crystal's structure and ground state.", "The gap in r²SCAN is typically 20 to 30% too narrow, by our tests."], "structure": {"cell": {"a": 8.013}, "sites": [["Li", "8e", 0.1745, 0.1745, 0.1745], ["Be", "6c", 0.25, 0.5, 0], ["P", "6d", 0.25, 0, 0.5], ["O", "24i", 0.085, 0.3649, 0.6434], ["Cl", "2a", 0, 0, 0]], "relaxed_in": "r²SCAN", "starting_structure": "a measured one from the Crystallography Open Database"}, "values": {"largest_r_pm_per_V": 0.38, "largest_n3r_pm_per_V": 1.43, "largest_n3r_over_the_permittivity_along_the_field_pm_per_V": 0.29, "of_the_largest_r": {"light_polarised": "along [111]", "field": "along [111]", "electrons_part_pm_per_V": 0.37, "ions_part_pm_per_V": 0.02, "clamped_permittivity_along_the_field": 5.03, "vibrations_that_give_most": [{"frequency_cm-1": 1034, "part_pm_per_V": -0.15, "kinetic_energy": "61% on O and 39% on P"}, {"frequency_cm-1": 553, "part_pm_per_V": 0.13, "kinetic_energy": "57% on O, 25% on Be and 17% on P"}, {"frequency_cm-1": 314, "part_pm_per_V": 0.13, "kinetic_energy": "69% on O and 26% on Li"}]}, "r_pm_per_V": {"r41": -0.33}, "electrons_parts_pm_per_V": {"r41": -0.32}, "ions_parts_pm_per_V": {"r41": -0.01}, "refractive_index": 1.553}, "ground_state": {"method": "r²SCAN", "program": "dft", "energy_above_hull_meV_per_atom": 0, "magnetic_order": "none"}, "notes_on_the_results": {"notes": ["The electrons' response keeps r²SCAN's own gap, which is about 7.1 eV on its k-mesh, though a mesh can miss the band edges. The cell is clamped, as above its acoustic resonances, so the part that a piezoelectric strain adds is left out.", "The product n³r is largest for about the same light and field as r.", "The ratio of n³r to the clamped permittivity along the field is largest for about the same light and field as r."]}, "run_times": {"this_property": ["r²SCAN DFPT Raman tensors and χ⁽²⁾ with their ground state (46 atoms, 2×2×2 k-mesh, 3×3×3 k-mesh for the density and further k-points of its own for the field's response): 49 s on 16 vCPUs (AMD EPYC).", "r²SCAN DFPT Γ-point phonons, permittivity and Born charges with their ground state (46 atoms, 3×3×3 k-mesh, further k-points of its own for the field's response): 65 s on 16 vCPUs (AMD EPYC).", "Together these used 30 vCPU-minutes."]}}